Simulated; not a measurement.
{"formula": "RbDyO2", "space_group": "R-3m", "property": "point defect", "of": {"defect": "O vacancy"}, "method": {"name": "DD-RSH-CAM supercell at one k-point, with the atoms held where r²SCAN left them after a search in PBEsol, and corrected for its size", "program": "VASP 6.6.1, with our DFT code for the band gap and the permittivities, and pydefect 0.10.1 for the correction", "known_error": "Seven anion vacancies' levels were 0.2 eV from measured ones on average."}, "notes": ["Charges from +2 to 0 were calculated, in a supercell of 48 atoms whose images lie 9.7 Å apart. There, at one mean-value k-point, away from Γ, VASP relaxed five defect structures with PBEsol, and then, with r²SCAN, the best at each charge that the defect held. A relaxation stops, often at its first step in the second functional, once it is predicted to gain under 4 meV more in the first or 8 meV in the second, and that gain is counted. One that runs out of steps may have up to 50 meV left. The size correction (after Kumagai and Oba) uses a static permittivity of 10.0 to 17.0 by axis.", "In our tests on nine oxides of Zn, Cd or main-group metals, DD-RSH-CAM's gap was always wider than the measured one, by 0.7 eV on average. So this gap may be too wide, and levels may lie nearer one edge or both than is given.", "The remaining notes are on the crystal's structure and ground state.", "Dy is calculated as trivalent, with its 4f electrons held in the core, so their moment and levels are left out. Its PAW file is pslibrary's, regenerated with an added f projector that was set by agreement with VASP.", "The gap in r²SCAN is usually too narrow, but the 4f levels that are left out, above all Pr's and Tb's, can really lie inside a wide gap, and make the real one narrower still."], "caution": "Some of these results are doubtful; see the notes after them.", "values": {"host_band_gap_eV": 6.7, "stable_charges": [2, 1, 0], "further_charges_may_be_stable": true, "transition_levels": [{"charges": "+2/+1", "above_valence_band_eV": 3.81, "below_conduction_band_eV": 2.89}, {"charges": "+1/0", "above_valence_band_eV": 5.28, "below_conduction_band_eV": 1.41}]}, "structure": {"cell": {"a": 3.478, "c": 19.527}, "sites": [["Rb", "3a", 0, 0, 0], ["Dy", "3b", 0, 0, 0.5], ["O", "6c", 0, 0, 0.2253]], "relaxed_in": "r²SCAN", "starting_structure": "a measured one from the Crystallography Open Database"}, "ground_state": {"method": "r²SCAN", "program": "our DFT code", "energy_above_hull_meV_per_atom": 0, "magnetic_order_without_4f_moments": "none"}, "notes_on_the_results": {"notes": ["VASP then ran DD-RSH-CAM on three of the defect's structures and on the perfect cell, with the atoms held. Those are the states that were stable in r²SCAN or might become so, and the hybrid hasn't tested any other charge. The valence-band top is the perfect cell's highest level, moved by r²SCAN's step from its k-point to the true top, and the gap of 6.7 eV is DD-RSH-CAM's by our DFT code. The 4f electrons of Dy are held in the core, so any band edge, level or trapping that they would bring is left out. DD-RSH-CAM's share of exact exchange falls from 100% at short range to 29% at long range, which is the inverse of the crystal's electronic permittivity, and is half way between at 0.3 Å.", "As the Fermi level rises through the gap, the defect's charge goes from +2 to +1, then 0. (+2/+1) lies 3.81 eV above the valence-band top and 2.89 eV below the conduction-band bottom. (+1/0) lies 5.28 eV above the valence-band top and 1.41 eV below the conduction-band bottom. No negative state was found to be stable in the gap.", "Counting from the valence-band top, the study from r²SCAN's energies, in HSE06's gap of 5.1 eV, has (+2/+1) at 2.67 eV; (+1/0) at 4.22 eV. That puts (+2/+1) 2.41 eV and (+1/0) 0.86 eV below HSE06's conduction-band bottom.", "At a charge of +2, its 3 nearest Dy (at first 2.31 Å away) move about 0.25 Å outwards. At a charge of +1, with one unpaired electron and 84% of the atoms' spin on three Dy and three Rb, its 3 nearest Dy (at first 2.31 Å away) move about 0.15 Å outwards. At a charge of 0, its 3 nearest Dy (at first 2.31 Å away) move about 0.1 Å outwards.", "At a charge of +1, DD-RSH-CAM leaves a force of 0.7 eV/Å, net of any in the perfect cell, on an atom, so that state might gain up to some tenths of an eV by relaxing.", "No run was made at a negative charge, since the search stops where PBEsol shows no level of the defect's own for more electrons, so such a state isn't ruled out.", "Another form of this crystal is 2 meV per atom lower, so this one may be unstable to a distortion that this supercell can't hold."]}, "run_times": {"this_property": ["Our DFT code, r²SCAN DFPT permittivity and Born charges with their ground state (4 atoms, 196 k-points, 256-point k-mesh for the field's response in a reduced basis, 672-point k-mesh for the sum of the electric susceptibility): 94 s on 4 vCPUs (AMD EPYC).", "Our DFT code, RPA@r²SCAN dielectric matrix at one q-point with its ground state (4 atoms, 16 k-points, 612 empty bands, 150 eV screening cutoff): 4 s on 4 vCPUs (Intel Xeon).", "Our DFT code, DD-RSH-CAM single point (4 atoms, 81 k-points): 8 s on 16 vCPUs (Intel Xeon).", "Our DFT code, DD-RSH-CAM's screened stand-in single point with band energies (4 atoms, 81 k-points, bands at 2 k-points): 13 s on 16 vCPUs (AMD EPYC).", "Our DFT code, r²SCAN single point (4 atoms, 196 k-points): 5 s on 4 vCPUs (AMD EPYC).", "Our DFT code, HSE06 single point with band energies (4 atoms, 81 k-points, bands at 2 k-points): 19 s on 16 vCPUs (AMD EPYC).", "Our DFT code, r²SCAN single point with band energies (4 atoms, 432 k-points, bands at 4 k-points): 7 s on 4 vCPUs (AMD EPYC).", "Our DFT code, r²SCAN DFPT Γ-point phonons, permittivity and Born charges with their ground state (4 atoms, 196 k-points, 256-point k-mesh for the field's response in a reduced basis, 672-point k-mesh for the sum of the electric susceptibility): 99 s on 4 vCPUs (Intel Xeon 6975P-C).", "pydefect, finite-size charge corrections, 7 runs: 2 to 3 s each on 4 vCPUs, summing to 16 s.", "Its runs, timed or not, include those on the perfect crystal, and the semilocal search for the defect's structures."]}}